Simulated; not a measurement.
{"formula": "LaPO4", "space_group": "I4_1/amd", "property": "Bader charges", "method": {"name": "r²SCAN, with Bader's analysis of the density", "program": "our DFT code", "known_error": "In our tests on over 100 crystals, our DFT code's and VASP's mean charges of an element differed by 0.01 e in the median, and by about 0.3 e at most, in perchlorates, where our DFT code's match a calculation with all the electrons."}, "notes": ["A Bader charge is not an oxidation state: in a salt it's usually smaller, and in an alloy it also counts how the atoms share the space.", "Our own script averages the atoms' charges, and gives any maximum of the density on a bond between two like atoms of a non-metal or metalloid to those atoms.", "The remaining notes are on the crystal's structure and ground state.", "The gap in r²SCAN is typically 20 to 30% too narrow, by our tests."], "values": {"mean_charges_e": {"La": 2.3, "P": 3.87, "O": -1.54}, "mean_basin_volumes_Å3": {"La": 17.8, "P": 2.8, "O": 15.5}}, "structure": {"origin_choice": 2, "cell": {"a": 7.233, "c": 6.326}, "sites": [["La", "4a", 0, 0.75, 0.125], ["P", "4b", 0, 0.25, 0.375], ["O", "16h", 0, 0.0811, 0.2255]], "relaxed_in": "r²SCAN", "starting_structure": "a calculated one from the Open Quantum Materials Database"}, "ground_state": {"method": "r²SCAN", "program": "our DFT code", "energy_above_hull_meV_per_atom": 42, "magnetic_order": "none"}, "notes_on_the_results": {"notes": ["The remaining notes are on the crystal's structure and ground state.", "The crystal lies 42 meV per atom above another structure of this formula, a measured one (COD 9001647) in space group P2_1/c."]}, "run_times": {"this_property": ["Our DFT code, r²SCAN single point with Bader charges (12 atoms, 6×6×6 k-mesh): 15 s on 4 vCPUs (AMD EPYC)."]}}